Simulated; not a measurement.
{"formula": "BiSnIrO6", "space_group": "P-31c", "property": "magnetic moments under pressure", "method": {"name": "r²SCAN, from cells of slightly less and more volume with the shape and atoms relaxed, at 0 K", "program": "dft", "known_error": "In our tests of r²SCAN on three strongly magnetic metals, the net moment's fall with pressure was within 12% of the measured one in two of them, but three times too small in YFe₂, and in 29 crystals whose d ln m/d ln V was 1 or more, another meta-GGA found no magnetic order in half, and typically differed by a factor of two in the rest."}, "notes": ["The values leave out spin–orbit coupling.", "The remaining notes are on the crystal's structure and ground state.", "Without a U, r²SCAN can turn an insulating oxide or halide with moments into a metal.", "The magnetic orders were compared without spin–orbit coupling, which is strong on Ir, and can change which is lowest.", "r²SCAN can give a metal moments that are too large, or that the real one lacks, and can choose the wrong order."], "caution": "Some of these results are doubtful; see the notes after them.", "values": {"log_moment_slope_with_log_volume": null, "hydrostatic_bulk_modulus_GPa": 126}, "structure": {"cell": {"a": 5.34, "c": 9.727}, "sites": [["Bi", "2b", 0, 0, 0], ["Sn", "2c", "1/3", "2/3", 0.25], ["Ir", "2d", "2/3", "1/3", 0.25], ["O", "12i", 0.0148, 0.3715, 0.6389]], "relaxed_in": "r²SCAN", "starting_structure": "a calculated one from the Alexandria database"}, "ground_state": {"method": "r²SCAN", "program": "dft", "energy_above_hull_meV_per_atom": 72, "magnetic_order": "ferromagnetic"}, "notes_on_the_results": {"notes": ["With 2% less and more volume (steps of 0.02 in ln V), and the shape and atoms relaxed, in the same magnetic order, the pressure changes by +2.55 and −2.49 GPa, which is a bulk modulus of 126 GPa. Each 1% of volume changes a by 0.14% and c by 0.71%.", "The integral of the spin density's size, which is 0.23 μB per atom, changes by −2.30% when squeezed and by +0.35% when stretched. Those make no single slope, as where the spin state changes. The squeezed side alone gives a d ln m/d ln V of 1.15 and the stretched side 0.18, and neither counts as a result."]}, "run_times": {"this_property": ["r²SCAN relaxation in a fixed cell, 7 runs (18 atoms, 360 k-points, spin-polarised): from 29 s (1 step) to 1.9 min (6 steps) on 16 vCPUs (AMD EPYC), summing to 8.3 min."]}}